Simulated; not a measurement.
{"step": "Ni(CH2CHCH2)(Cp)* + H* → Ni(CH2CHCH2)* + CpH*", "covered_by": "H*, 10 in the cell, or 10.7 a nm²", "abbreviations": {"CpH": "cyclopentadiene, C5H6", "Cp": "cyclopentadienyl, C5H5"}, "face": "NiAl(110)", "about": "Part of a network of reactions for the thermal atomic layer deposition of NiAl on itself. The slab was cut from the crystal at rev-vdW-DF2's lattice (a = 2.881 Å), and is 6.2 Å thick, with its lowest 50% of atoms held and Al and Ni outermost. In rev-vdW-DF2 it had the lowest surface energy of 8 endings of 5 low-index faces that aren't polar, each in its smallest cell, at chemical potentials midway between those of the film's equilibria with its two neighbouring solids. In rev-vdW-DF2's tests of this slab with Cl, CO and an adatom, a finer k-mesh than the energies' moved an energy of adsorption by up to 0.02 eV (1.2%), a wider cell (where the site was the same) by 0.01 eV (1.1%), and more held layers by 0.04 eV (2.9%), where the percentages are of those energies' mean size.", "method": "Plane-wave PAW DFT in our DFT code. rev-vdW-DF2 made the structures and vibrations, from starts that learned potentials proposed, and r²SCAN+rVV10, optB88-vdW and RPBE are single points on those structures. optB88-vdW is close kin to rev-vdW-DF2, so their agreement shows little. RPBE has no dispersion, so it binds large fragments too weakly, to the slab and to each other. A star marks what is adsorbed. Energies are electronic, with no zero-point energy unless they say so. PET-MAD ran with D3 dispersion. The slab is Al32Ni32, with its lowest 32 atoms held, in a cell of 0.94 nm² by 27.5 Å, with a dipole correction. Its k-mesh is 2×2 shifted for structures and 3×3 for energies, which are extrapolated from a Gaussian smearing of 0.2 eV. Each energy had a search for lower electronic states. rev-vdW-DF2's also tested for a magnet, and the other methods have spin only where it found one. In a bond or a structure the slab's atoms are marked (s) and the layer's (l), and z is from the slab's highest atom under the layer alone. Atoms count as bonded within 1.22 times the sum of their covalent radii plus 0.1 Å, and hollows of different stacking aren't told apart. Wavenumbers are with the slab held still, so by the reduced mass the stretch of a bond to one of its atoms is too low, by up to about half where that atom is much the lighter. The layer is held still too, so the stretch of a heavy atom's bond to one of its light atoms can be several times too low. The layer's copies are spectators, and whatever the equation names is added to them. Every structure has that same count, which stay whole on the slab but are arranged anew, and its energy is taken against the layer alone, as its own search arranged it, which needn't be the lowest way. What is added can squeeze the spectators into the rest of a small cell, which can cost more than on a wide face at this coverage. Only a metal atom that is added, bare or in a complex, may bond to spectators, and not if one of its ligands is their like. Any other bond to one counts as another species, and so as another step. Whether such a layer would form, or last at a process's temperature, isn't tested here. Each reactant and product is at its lowest found, in a cell of its own with the whole layer. But Ni(CH2CHCH2)(Cp)* was sought by landing the free molecule, so a lower form may lie behind a barrier. A path may pass through such a form, and the values still count from the given one.", "the_layer_alone_in_rev-vdW-DF2": {"copies_by_their_bonds": {"H to 1 Al and 2 Ni": 6, "H to 1 Al and 1 Ni": 4}}, "search": "The learned potential PET-MAD began 64 scans, and refined the lowest. DFT tried 4 of its lowest paths, and a lower one may exist. Moves between sites, of the spectators too, are taken to be faster than the step.", "known_errors": ["Against 15 barriers of small molecules on Ru, Rh, Ir and NiAl, derived from measurements (three are those of functionals that match molecular beams, one of them RPBE), the mean absolute error was 0.41 eV (46% of the mean size) in rev-vdW-DF2, 0.50 (55%) in r²SCAN+rVV10, 0.35 (39%) in optB88-vdW and 0.16 (18%) in RPBE. On average rev-vdW-DF2 put the 7 from the gas 0.56 eV (77%) too low, the 5 splittings on the surface 0.29 eV (31%) too low and the 3 recombinations 0.28 eV (22%) too high. In rev-vdW-DF2, 29 differences between them of over 0.2 eV (0.87 on average) were 58% off, and 86% had the right sign. So rev-vdW-DF2 missed our pass mark (0.2 eV and 25%, with differences under 50% off and 85% right in sign). RPBE met it. Trends between faces are barely tested. No measured case had a halogen, a precursor or a large ligand, or was on Mo or a silicide.", "In all 26 whole reactions that were checked against tabulated enthalpies (of metal halides, carbonyls and RuO₄), all four methods put the way from the gaseous precursor to the film too far uphill, by a mean 1.6 to 1.9 eV a molecule (47% to 57% of the mean size). Their spread doesn't show this error, and how it's shared among the steps is unknown.", "That check is of clean faces. Among spectators only two values were checked, water's binding among O on Ru and CO's barrier to burning among O on Rh (with 0.44 of a layer, against the measured 0.5), and the mean absolute error was 0.18 eV (20% of the mean size) in rev-vdW-DF2, 0.33 (37%) in r²SCAN+rVV10, 0.18 (21%) in optB88-vdW and 0.27 (30%) in RPBE. These are too few for a pass.", "A lower arrangement may exist. A fragment that is no step's reactant has seldom had such a start.", "Of 161 random states and tops on covered faces, a search twice as long from another seed found one lower by over 0.1 eV for 29 (18%), by 1.12 eV at most, and only a higher one for 25. It found one for 1 of the 2 that had none.", "In 14 random cases with no spin in the narrower cells, VASP's r²SCAN+rVV10 gave the saddles' heights over their two ends within 0.008 eV of this program's on average (1.0% of their mean size), and 0.04 eV at worst."], "outcome": "On the lowest proposed path DFT couldn't converge this step's saddle, so the barrier is only an estimate, which may be too high or too low. The top is no stationary point: DFT relaxed it with its reacting coordinates held where PET-MAD's path was highest, and with springs on any other bond within the adsorbate that was about to part. Its distances from the slab were held too, as a first relaxation slid away from that point or was otherwise unsound. ", "in_rev-vdW-DF2": {"apart": {"Ni(CH2CHCH2)(Cp)*": "no bond to the slab", "H*": "H to 2 Al and 1 Ni"}, "at_the_top": {"bonds_to_the_slab_Å": {"H20–Ni(s)": [1.72, 1.73], "H20–Al(s)": [1.94]}, "own_bonds_Å": {"Ni1–C2": 2.06, "Ni1–C5": 1.97, "C2–C5": 1.41, "Ni1–C7": 2.05, "C5–C7": 1.41, "Ni1–C10": 2.03, "Ni1–C12": 2.16, "C10–C12": 1.44, "C12–C14": 1.43, "C14–C16": 1.39, "Ni1–C18": 2.29, "C10–C18": 1.43, "C16–C18": 1.43}, "bader_charge_e": -0.39, "bader_charges_e": {"Ni1": 0.52, "C2": -0.12, "C5": -0.07, "C7": -0.13, "C10": -0.17, "C12": -0.14, "C14": -0.05, "C16": -0.05, "C18": -0.1}, "work_function_eV": {"the_layer_alone": 4.58, "with_it": 3.8}, "wavenumbers_cm-1": "66i 26 43 51 86 100 111 115 134 170 201 302 326 364 384 512 547 561 594 668 720 723 763 781 806 811 842 874 876 886 890 897 945 987 998 1021 1039 1059 1105 1126 1190 1208 1251 1321 1331 1375 1394 1448 1450 1476 3032 3034 3061 3086 3113 3115 3123 3123 3136 3143", "to_the_nearest_spectators_Å": ["Ni1–H(l) 2.20", "H9–H(l) 2.23", "H11–H(l) 2.25"]}}, "notes": ["The clean face's top is no saddle.", "The two faces' tops are bound in unlike ways, so their difference includes a change of path."], "run_times": ["a search for a fragment's layers with the learned potential PET-MAD (86 atoms): 990 s on 16 vCPUs (AMD EPYC).", "anneals by molecular dynamics, and relaxations with a learned potential, and not DFT (74 atoms): 138 s on one shared H100.", "relaxations with a learned potential, and not DFT (74 atoms): 2 s on one shared H100.", "rev-vdW-DF2 relaxation of a slab in our DFT code, 5 runs (74 atoms): 25 to 45 s each on 16 vCPUs (AMD EPYC).", "rev-vdW-DF2 single point on a slab in our DFT code, with a search for lower electronic states, 4 runs (74 to 94 atoms): 30 to 587 s each on 16 vCPUs (AMD EPYC, Intel Xeon).", "a search for a fragment's poses with the learned potential PET-MAD (83 atoms): 592 s on 16 vCPUs (AMD EPYC).", "a search for a step's saddles with the learned potential PET-MAD, 2 runs (84 to 94 atoms): 3,801 to 4,084 s each on 16 vCPUs (AMD EPYC).", "a search for a fragment's poses among spectators with the learned potential PET-MAD (93 atoms): 478 s on 16 vCPUs (Intel Xeon).", "rev-vdW-DF2 search for a saddle and its ends in our DFT code, with the learned potential PET-MAD choosing the steps (94 atoms): 7,219 s on 16 vCPUs (Intel Xeon).", "r²SCAN+rVV10 single point on a slab in our DFT code, with a search for lower electronic states, 2 runs (74 to 94 atoms): 107 to 134 s each on 16 vCPUs (AMD EPYC, Intel Xeon).", "optB88-vdW single point on a slab in our DFT code, with a search for lower electronic states, 2 runs (74 to 94 atoms): 30 to 47 s each on 16 vCPUs (AMD EPYC).", "RPBE single point on a slab in our DFT code, with a search for lower electronic states, 2 runs (74 to 94 atoms): 28 to 29 s each on 16 vCPUs (AMD EPYC).", "rev-vdW-DF2 relaxation of a held top in our DFT code, with the learned potential PET-MAD choosing the steps (94 atoms): 155 s on 16 vCPUs (Intel Xeon).", "rev-vdW-DF2 force constants of an adsorbate by finite differences in our DFT code, 4 runs (94 atoms): 494 to 636 s each on 16 vCPUs (AMD EPYC, Intel Xeon)."]}